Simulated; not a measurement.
{"formula": "K3Nb(O2)4", "space_group": "I-42m", "property": "second-order optical susceptibility", "method": {"name": "r²SCAN perturbation theory to third order, for the electrons at low frequency with the ions held", "program": "The DFT code, with our own scripts for the figures over directions", "known_error": "In our tests on 17 crystals with gaps over 1.5 eV in r²SCAN, a main entry was typically 15% from the one measured with infrared light and at worst 3 times it, in NaNO₂, and small entries were far rougher."}, "notes": ["The response has local fields but no excitons, and keeps r²SCAN's own gap, which is about 3.4 eV on its k-mesh, though a mesh can miss the band edges.", "d is half of χ⁽²⁾, in Voigt's notation with x, y and z along a, b and c. Symmetry, and Kleinman's at low frequency, gives the entries that aren't listed, and all change sign in the inverted crystal.", "A powder's d is Kurtz and Perry's root mean square over orientations, which ignores phase matching. The largest d is a size, without its sign.", "Miller's ratio is the powder's d over the cube of the mean linear susceptibility.", "The remaining notes are on the crystal's structure and ground state.", "In a wide-gap oxide of Ti, V, Nb, Ta, Mo or W, the gap in r²SCAN is typically 0 to 15% below the measured edge of absorption, by our tests."], "values": {"powder_d_pm_per_V": 0.51, "largest_d_with_pump_and_harmonic_polarised_alike_pm_per_V": 0.7, "light_polarised_for_that_d": "at θ = 55° from z and φ = 45° from x", "d_pm_per_V": {"d14": -0.61}, "refractive_indices_for_light_polarised": {"across c": 1.631, "along c": 1.636}, "miller_ratio_pm_per_V": 0.111}, "structure": {"cell": {"a": 6.814, "c": 7.749}, "sites": [["K", "2a", 0, 0, 0], ["K", "4d", 0, 0.5, 0.25], ["Nb", "2b", 0, 0, 0.5], ["O", "8i", 0.1402, 0.1402, 0.309], ["O", "8i", 0.2127, 0.2127, 0.478]], "relaxed_in": "r²SCAN", "starting_structure": "a calculated one from the Materials Project"}, "ground_state": {"method": "r²SCAN", "program": "dft", "energy_above_hull_meV_per_atom": 95, "magnetic_order": "none"}, "run_times": {"this_property": ["r²SCAN DFPT Raman tensors and χ⁽²⁾ with their ground state (12 atoms, 3×3×3 k-mesh, further k-points of its own for the field's response): 31 s on 16 vCPUs (Intel Xeon)."]}}